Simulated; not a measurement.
{"formula": "MgSiP2", "space_group": "I-42d", "property": "doping limits", "method": {"name": "r²SCAN supercells of the charged native defects, at one k-point, corrected for their size, and set against HSE06's band edges", "program": "VASP 6.6.1, with our DFT code for the band edges and the permittivity, and pydefect 0.10.1 for the correction", "known_error": "Where two crystals' limits differed by 0.75 eV or more, the one with the lower value had reached the higher measured carrier density in 26 of 26 p-type pairs, mostly against three oxides, and 36 of 47 n-type ones, and in wide gaps the limits can be too hopeful by 0.7 eV or more."}, "notes": ["The limits are from vacancies of Mg, Si and P; interstitial Mg, Si and P; the antisites P on Mg, P on Si, Mg on P, Si on Mg, Mg on Si and Si on P. Net charges are in brackets, with any spin. With its electrons paired, each is taken at its usual charges, or, if it has none, at growing charges of both signs, up to one that is too great for it, and beyond 4 only as far as its ions' full charges lead. Unpaired electrons are tried where one of those states has a level for them. A listed state needn't be the defect's stable one anywhere in the gap, and at a high charge may include carriers that the host traps beside it. The supercell has 48 atoms, and its images lie 10.4 Å apart. There, at one mean-value k-point, away from Γ, VASP relaxed 63 defect structures with PBEsol, and then, with r²SCAN, each defect's best at each charge that it held. A relaxation stops, often at its first step in the second functional, once it is predicted to gain under 4 meV more in the first or 8 meV in the second, and that gain is counted. One that runs out of steps may have up to 50 meV left. The size correction (after Kumagai and Oba) uses a static permittivity of 10.0 to 10.4 by axis.", "A limit is the Fermi level at which the first of these native defects costs nothing, and says nothing of whether a dopant dissolves or is shallow.", "The remaining notes are on the crystal's structure and ground state.", "The gap in r²SCAN is typically 20 to 30% too narrow, by our tests."], "values": {"host_band_gap_eV": 2.0, "p_type_limit_above_valence_band_eV": 0.28, "n_type_limit_below_conduction_band_eV": -0.43, "growth_for_these_limits": "the best for each doping"}, "structure": {"cell": {"a": 5.722, "c": 10.192}, "sites": [["Mg", "4a", 0, 0, 0], ["Si", "4b", 0, 0, 0.5], ["P", "8d", 0.2927, 0.25, 0.125]], "relaxed_in": "r²SCAN", "starting_structure": "a calculated one from the Open Quantum Materials Database"}, "ground_state": {"method": "r²SCAN", "program": "our DFT code", "energy_above_hull_meV_per_atom": 0, "magnetic_order": "none"}, "notes_on_the_results": {"notes": ["Aligned by the mean electrostatic potential, HSE06's valence-band top lies 0.31 eV below r²SCAN's, and its conduction-band bottom 0.06 eV above r²SCAN's, whose gap is 1.62 eV with the supercell's settings. The chemical potentials are bounded by the crystal's competing phases, calculated in our DFT code with r²SCAN at 0 K. Any lower form of its own formula is ignored.", "p-type limit: 0.28 eV, counted from the valence-band top into the gap. With the Fermi level there, P on Si (+) and Si on Mg (2+) cost nothing. By HSE06's edges that is too near the edge to tell whether p-type doping is hindered. This is in the growth that favours p-type doping most, with chemical potentials, counted from the elements at 0 K, of −1.24 eV for Mg, −0.47 eV for Si and −0.20 eV for P, in equilibrium with solid Mg₃P₂ from the Materials Project.", "In that growth, with the Fermi level at the valence-band top, the formation energies, in the order in which the donors would pin it, are −0.28 eV for P on Si (+), −0.56 eV for Si on Mg (2+), −0.01 eV for interstitial Mg (2+), 0.62 eV for P on Mg (3+), 0.74 eV for P on Mg (2+, spin 1/2), 1.73 eV for interstitial Si (4+), 1.34 eV for the P vacancy (3+), 1.39 eV for interstitial P (3+), 1.64 eV for interstitial Si (3+, spin 1/2), 2.06 eV for Mg on P (3+), 2.76 eV for Mg on P (4+, spin 1/2), 0.71 eV for Si on Mg (+, spin 1/2), 3.68 eV for Mg on P (5+), 1.66 eV for the P vacancy (2+, spin 1/2), 2.04 eV for interstitial P (2+, spin 1/2), 2.25 eV for Mg on P (2+, spin 1/2), 1.24 eV for P on Mg (+), 1.66 eV for interstitial P (+), 1.78 eV for interstitial Mg (+, spin 1/2), 1.97 eV for the P vacancy (+) and 2.97 eV for Mg on P (+). Where a defect costs more at a greater charge, by these energies it never takes that charge with the Fermi level in the gap. For a lower form of Mg on P (5+) there is only a rough estimate from PBEsol, by which it would pin the Fermi level later. P on Si (+) has 4 P at 2.21 Å, where Si had 4 P at 2.25 Å.", "n-type limit: −0.43 eV, counted from the conduction-band bottom into the gap, and so inside the band. Only with the Fermi level there would the Mg vacancy (2−) and Mg on Si (2−) cost nothing. This is in the growth that favours n-type doping most, with chemical potentials, counted from the elements at 0 K, of −1.26 eV for Mg, 0.00 eV for Si and −0.42 eV for P, in equilibrium with elemental Si.", "In that growth, with the Fermi level at the conduction-band bottom, the formation energies, in the order in which the acceptors would pin it, are 0.86 eV for the Mg vacancy (2−), 0.86 eV for Mg on Si (2−), 4.09 eV for the Si vacancy (4−), 1.15 eV for Si on P (−), 3.69 eV for the Si vacancy (3−, spin 1/2), 4.41 eV for the P vacancy (3−), 3.24 eV for the P vacancy (2−, spin 1/2), 1.72 eV for the Mg vacancy (−, spin 1/2), 5.22 eV for interstitial P (3−), 6.30 eV for Mg on P (3−), 2.16 eV for Mg on Si (−, spin 1/2), 2.21 eV for interstitial P (−), 4.62 eV for interstitial P (2−, spin 1/2), 2.43 eV for the P vacancy (−), 5.11 eV for Mg on P (2−, spin 1/2) and 4.79 eV for Mg on P (−). Where a defect costs more at a greater charge, by these energies it never takes that charge with the Fermi level in the gap. Around the Mg vacancy (2−), its 4 nearest P (at first 2.54 Å away) move about 0.15 Å inwards.", "A hole or an electron in a wide orbital that is made of a band's own states is taken to move with that band's edge from r²SCAN to HSE06. The formation energies above include that change, which is 0.31 eV for interstitial P (2+, spin 1/2), 0.06 eV for interstitial Mg (+, spin 1/2), 0.13 eV for the P vacancy (3−), 0.06 eV for the P vacancy (2−, spin 1/2), 0.13 eV for Mg on P (3−) and 0.31 eV for Mg on Si (−, spin 1/2)."]}, "run_times": {"this_property": ["Our DFT code, r²SCAN single point (8 atoms, 75 k-points): 5 s on 4 vCPUs (AMD EPYC).", "Our DFT code, HSE06 single point with band energies (8 atoms, 75 k-points, bands at 4 k-points): 31 s on 16 vCPUs (AMD EPYC).", "Our DFT code, r²SCAN single point with band energies (8 atoms, 5×5×5 k-mesh, bands at 4 k-points): 7 s on 4 vCPUs (AMD EPYC).", "Our DFT code, r²SCAN DFPT Γ-point phonons, permittivity and Born charges with their ground state (8 atoms, 5×5×5 k-mesh, 5×5×5 k-mesh for the density and further k-points of its own for the field's response): 1.8 min on 4 vCPUs (Intel Xeon).", "pydefect, finite-size charge corrections, 101 runs: 2 to 3 s each on 4 vCPUs, summing to 3.4 min.", "Its runs, timed or not, include those on the perfect crystal, and any on an element, but not those behind its hull of competing phases."]}}